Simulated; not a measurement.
{"formula": "C4H10ClNO2", "space_group": "P2_1/c", "property": "Bader charges", "method": {"name": "r²SCAN+rVV10, with Bader's analysis of the density", "program": "our DFT code", "known_error": "In our tests on over 100 crystals, our DFT code's and VASP's mean charges of an element differed by 0.01 e in the median, and by about 0.3 e at most, in perchlorates, where our DFT code's match a calculation with all the electrons."}, "notes": ["Sites are numbered by element in the order of the structure's list, and are given only where an element's atoms differ by 0.05 e or more.", "A Bader charge is not an oxidation state: in a salt it's usually smaller, and in an alloy it also counts how the atoms share the space.", "Our own script averages the atoms' charges, and gives any maximum of the density on a bond between two like atoms of a non-metal or metalloid to those atoms.", "The remaining notes are on the crystal's structure and ground state.", "In a crystal of molecules, the gap in r²SCAN+rVV10 was typically 35 to 45% narrower than by G₀W₀ in our tests."], "values": {"mean_charges_e": {"C": 0.59, "H": 0.2, "O": -1.2, "N": -1.14, "Cl": -0.77}, "charges_of_unlike_sites_e": {"C1": 1.69, "C2": 0.39, "C3": -0.04, "C4": 0.31, "H1": 0.01, "H2": 0.06, "H3": 0.11, "H4": 0.03, "H5": 0.12, "H6": 0.08, "H7": 0.05, "H8": 0.49, "H9": 0.5, "H10": 0.49, "O1": -1.15, "O2": -1.24}, "mean_basin_volumes_Å3": {"C": 7.5, "H": 5.1, "O": 15.1, "N": 12.5, "Cl": 34.1}}, "structure": {"cell": {"a": 8.949, "b": 12.359, "c": 5.864, "beta": 103.98}, "sites": [["C", "4e", 0.1127, 0.1423, 0.2445], ["C", "4e", 0.1504, 0.6612, 0.2533], ["C", "4e", 0.1744, 0.5908, 0.0555], ["C", "4e", 0.2241, 0.0913, 0.1215], ["H", "4e", 0.0702, 0.5868, 0.9129], ["H", "4e", 0.1156, 0.743, 0.1945], ["H", "4e", 0.187, 0.1049, 0.9329], ["H", "4e", 0.2092, 0.5092, 0.1174], ["H", "4e", 0.2318, 0.0044, 0.1542], ["H", "4e", 0.2525, 0.6639, 0.3989], ["H", "4e", 0.2668, 0.6246, -0.0149], ["H", "4e", 0.3774, 0.2221, 0.1981], ["H", "4e", 0.4237, 0.1192, 0.3862], ["H", "4e", 0.4492, 0.1107, 0.1076], ["O", "4e", 0.0315, 0.6158, 0.3583], ["O", "4e", 0.1519, 0.1991, 0.4172], ["N", "4e", 0.3782, 0.1386, 0.2103], ["Cl", "4e", 0.4942, 0.6159, 0.74]], "relaxed_in": "r²SCAN+rVV10", "starting_structure": "a measured one from the Crystallography Open Database"}, "ground_state": {"method": "r²SCAN+rVV10", "program": "our DFT code", "energy_above_hull_meV_per_atom": 134, "magnetic_order": "none"}, "run_times": {"this_property": ["Our DFT code, r²SCAN+rVV10 single point with Bader charges (72 atoms, 72 k-points): 35 s on 16 vCPUs (Intel Xeon)."]}}